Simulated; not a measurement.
{"formula": "Zn3BeS4", "space_group": "I-42m", "property": "band gap", "method": {"name": "HSE06, without phonons or spin–orbit coupling, but for the values that name the coupling", "program": "dft", "known_error": "In our tests on 150 semiconductors to which it gave 1 to 4 eV, HSE06 missed the measured gap by 0.3 eV on average, and was up to about 1 eV too narrow in ionic ones."}, "structure": {"cell": {"a": 5.262, "c": 10.485}, "sites": [["Zn", "2a", 0, 0, 0], ["Zn", "4d", 0, 0.5, 0.25], ["Be", "2b", 0, 0, 0.5], ["S", "8i", 0.2328, 0.2328, 0.3821]], "relaxed_in": "r²SCAN", "starting_structure": "a calculated one from the Alexandria database"}, "values": {"band_gap_eV": 4.0, "gap_type": "direct", "valence_top_at": "Γ", "conduction_bottom_at": "Γ", "least_direct_gap_eV": 4.0, "band_gap_with_spin_orbit_eV": 3.98}, "ground_state": {"method": "r²SCAN", "program": "dft", "energy_above_hull_meV_per_atom": 12, "band_gap_eV": 3.37, "magnetic_order": "none"}, "notes_on_the_results": {"notes": ["The gap with spin–orbit coupling is HSE06's, less the 0.02 eV that the coupling takes from the gap in r²SCAN on this structure."]}, "run_times": {"this_property": ["HSE06 single point with band energies (8 atoms, 32 k-points, bands at 1 k-point): 9 s on 16 vCPUs (AMD EPYC).", "r²SCAN+SOC single point with band energies (8 atoms, 75 k-points, with a search for the band edges): 15 s on 16 vCPUs (AMD EPYC).", "Together these used 6.4 vCPU-minutes.", "Of these, the runs added for a study of the band edges with spin–orbit coupling used 4.0 vCPU-minutes."]}}